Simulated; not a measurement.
{"material": "amorphous SiO₂/largely crystalline HfO₂ with an oxide layer of 75% P and 25% Dy", "family": "dipole layers between amorphous silica and largely crystalline hafnia", "design": {"dopant": "Dy", "codopant": "P", "share": 75}, "added_cations_1e14_per_cm2": {"Dy": 1.81, "P": 5.44}, "method": "Learned potentials made this structure. NEP89 quenched the two films, and PET-MAD relaxed them, and then, with every mass set to 25 u, melted the middle of the stack at 5000 K, held it at 3200 K for 4.5 ps, cooled it to 1400 K in 9 ps and then to 100 K, and relaxed it. r²SCAN in our DFT code at 500 eV (PAW, Γ point, dipole correction) then relaxed it for up to 12 steps, towards 0.12 eV/Å. Atoms tagged 0 stayed where the potentials put them, and those tagged 2 moved as one body. The undoped stacks' and crystalline oxides' values were calculated beforehand in our DFT code, with the same PAW files. A threshold shift is the vacuum step of a blank, which is the same stack with a layer of HfO₂, less this stack's. The learned potential is poor for open 4f shells, so it melted Y in place of Dy, and only the DFT relaxation tells the two apart. There Dy is trivalent, with its 4f electrons held in the core, so their levels are left out of the gap. In trials with P alone, no chain of bonds joined the silica to the hafnia in 3 of 16 cells. The shift of such a cell is that of two separate faces with the oxide between them, and not of a bonded gate stack.", "check_against_measurements": "This method missed its check: for six elements, differences between mean shifts were 0.32 V off, where 0.25 was allowed and predicting no change gives 0.44. That supports a large change's direction, and not its size. The other quantities are unchecked. Measured with Dy alone, in other stacks: about −0.25 V from a 1 nm cap, of which an unknown share reached the interface (Van Elshocht et al., Journal of Vacuum Science and Technology B 27, 209, 2009). No measured shift was compared for P.", "limits": "There is no silicon channel, gate metal or fixed charge, and the layer was put at the interface by hand. The potentials have no explicit long-range electrostatics. PET-MAD's energies favour large dipoles more than r²SCAN's do, so it probably exaggerates differences between layers. The slab's free faces can set its gap. The melt's height is fixed by an assumed volume for each oxide, which the added thickness mostly repeats.", "note": "This is one small glass. Its step scatters from glass to glass by 0.6 to 1.2 V, depending on the layer, so only the mean of many is a prediction. A state's shares are as our DFT code divides it among the atoms, and another division would give other shares.", "caution": "Some of these results are doubtful; see the notes after them.", "zero_of_the_shifts": "The blank only adds HfO₂ to HfO₂, which should shift nothing, yet its vacuum step lies 0.26 ± 0.05 V from that of the stack with no layer, for an unknown cause. So the zero of these shifts is unsure by about that much, and those from the blank were mostly more negative than the measured ones.", "threshold_shift_of_all_cells_V": {"mean": -0.463, "standard_error": 0.103, "cells": 126, "mean_from_the_stack_with_no_layer": -0.189}, "r2SCAN": {"vacuum_step_hafnia_less_silica_eV": -1.224, "slab_gap_eV": 3.98, "highest_filled_state_shares": {"Si": 0.0, "O": 0.94, "Hf": 0.05, "P": 0.0, "Dy": 0.0}, "lowest_empty_state_shares": {"Si": 0.0, "O": 0.39, "Hf": 0.61, "P": 0.0, "Dy": 0.0}, "threshold_shift_V": -0.024, "largest_force_left_eV_per_angstrom": 0.077, "dopants": {"Dy": {"effective_coordination_number": 4.79, "oxygen_bond_angstrom": 2.252, "share_of_its_oxygens_on_Si": 0.18, "share_of_its_oxygens_on_Hf": 0.45}, "P": {"effective_coordination_number": 3.92, "oxygen_bond_angstrom": 1.54, "share_of_its_oxygens_on_Si": 0.14, "share_of_its_oxygens_on_Hf": 0.59}}, "Si_O_Si_bridges": 45, "oxygens_on_one_Si": 6, "O_O_bonds": 0}, "structure_from_the_learned_potentials": {"cell_angstrom": [10.5, 10.5, 30.0], "elements": "Si O O O O O O Si O Si O O Si O Si Si O O O O O O O Si O Si Si Si O Si O O Si O Si O O O Si Si O O O O O O Si Si O O O O O O Si Si O O O O O Si Si O O O O Si O Si O Si Hf O O Hf O O Hf Hf Hf O O Hf O O Hf O O O O O O Hf Hf O O Hf O O O O O O O O Hf O O Hf O O Hf Hf O O Hf O O O O O O Hf O Hf O O O Hf O O O Hf Hf Hf Hf O O O O O Hf Hf P O O O O O O P O O O O O Dy P O P P Dy O O O O O O P", "tags": "11101010101011101001100101010110001111101001011000011100110100110100000121111222111222112121221211121112111222122122121122212111121221212121222211111111111111111111111111", "positions_angstrom": [[8.301, 3.175, 11.615], [2.426, 0.926, 13.711], [10.316, 6.304, 13.371], [4.388, 4.452, 6.21], [0.496, 8.635, 12.211], [7.135, 4.186, 6.143], [1.987, 3.15, 11.776], [8.097, 5.47, 6.518], [7.218, 2.119, 12.164], [2.338, 1.19, 5.954], [6.165, 1.302, 9.97], [5.652, 2.505, 7.587], [5.884, 7.418, 9.727], [6.868, 6.174, 10.145], [9.598, 5.643, 12.08], [0.326, 8.301, 8.579], [6.888, 7.985, 13.602], [5.387, 7.601, 8.188], [7.51, 8.94, 7.121], [4.96, 0.504, 12.324], [2.344, 6.968, 11.712], [2.685, 3.723, 7.922], [7.8, 0.941, 7.712], [0.58, 3.287, 10.956], [9.202, 10.196, 5.566], [5.78, 1.654, 11.529], [0.176, 9.542, 5.897], [0.116, 7.886, 13.6], [9.549, 5.746, 5.817], [3.452, 3.347, 11.055], [8.898, 6.896, 11.354], [5.148, 8.707, 5.926], [6.307, 1.23, 8.359], [0.181, 9.492, 7.511], [1.858, 8.456, 11.323], [8.475, 4.534, 12.522], [9.454, 8.467, 9.442], [4.528, 6.17, 13.06], [7.365, 4.954, 9.234], [5.132, 10.328, 6.182], [9.783, 2.485, 11.545], [1.743, 5.409, 5.982], [5.978, 4.854, 8.424], [3.62, 4.924, 10.771], [0.517, 6.892, 7.789], [3.406, 2.244, 9.813], [3.829, 6.304, 11.638], [0.481, 6.482, 6.215], [0.49, 7.967, 5.429], [2.345, 2.781, 5.497], [3.814, 0.568, 5.637], [6.944, 8.594, 10.075], [4.605, 7.365, 10.663], [0.112, 4.864, 11.06], [2.765, 4.144, 6.352], [6.256, 7.944, 6.857], [7.846, 3.698, 10.121], [2.93, 9.531, 11.899], [8.501, 5.274, 8.094], [4.828, 2.945, 11.769], [6.557, 0.323, 5.519], [7.849, 10.387, 6.45], [3.561, 0.002, 13.055], [1.499, 8.558, 9.72], [1.267, 0.123, 5.325], [0.875, 2.688, 9.471], [5.297, 0.058, 7.808], [2.272, 2.344, 8.667], [1.971, 1.234, 7.538], [5.749, 4.013, 7.033], [7.004, 6.656, 6.238], [8.426, 8.27, 10.647], [10.176, 2.047, 24.24], [2.152, 8.587, 18.604], [2.036, 3.82, 21.053], [7.913, 1.993, 20.205], [8.414, 1.314, 18.437], [3.778, 3.796, 24.667], [2.335, 7.295, 23.145], [4.926, 5.544, 24.233], [5.387, 2.976, 16.326], [9.974, 9.32, 19.677], [4.711, 9.622, 19.737], [10.174, 5.547, 24.249], [6.176, 5.545, 22.648], [6.218, 0.294, 24.614], [4.516, 2.49, 20.59], [9.794, 2.529, 20.488], [9.026, 7.298, 24.675], [4.745, 9.298, 16.861], [9.029, 0.303, 24.675], [3.191, 6.057, 18.74], [9.027, 3.795, 24.67], [4.924, 9.042, 24.239], [8.999, 7.386, 19.299], [0.925, 9.04, 22.663], [4.249, 9.734, 14.43], [6.329, 5.487, 20.529], [7.738, 5.714, 16.222], [0.969, 3.798, 24.613], [3.056, 2.054, 19.484], [2.484, 7.327, 21.03], [7.441, 3.876, 21.011], [3.453, 9.043, 22.851], [0.145, 6.842, 20.246], [0.14, 10.155, 16.802], [1.092, 8.342, 16.757], [8.705, 2.048, 22.851], [0.969, 0.297, 24.613], [7.591, 7.297, 23.142], [7.485, 0.198, 21.049], [3.777, 7.295, 24.666], [10.176, 9.046, 24.25], [1.734, 5.616, 20.206], [8.704, 9.049, 22.864], [3.45, 5.545, 22.85], [4.163, 8.17, 18.521], [0.932, 2.046, 22.658], [1.833, 0.231, 20.982], [5.455, 7.188, 19.715], [0.924, 5.55, 22.662], [3.456, 2.044, 22.857], [6.218, 3.802, 24.614], [1.172, 2.082, 20.345], [3.778, 0.293, 24.67], [1.228, 8.891, 20.478], [4.703, 4.432, 20.47], [7.854, 10.132, 16.23], [9.856, 7.712, 17.527], [7.592, 0.298, 23.147], [0.792, 3.398, 16.179], [8.703, 5.548, 22.86], [6.217, 7.291, 24.609], [6.408, 9.022, 20.485], [7.589, 3.798, 23.142], [8.982, 10.091, 17.914], [4.924, 2.045, 24.246], [7.884, 5.658, 18.779], [6.178, 2.051, 22.663], [4.601, 6.599, 16.829], [0.968, 7.297, 24.623], [6.178, 9.041, 22.656], [2.34, 3.795, 23.141], [2.341, 0.294, 23.142], [3.355, 5.707, 17.199], [7.456, 10.45, 13.87], [2.484, 10.054, 16.207], [4.302, 1.206, 16.067], [7.618, 7.263, 21.004], [3.682, 4.237, 16.983], [5.523, 4.174, 14.93], [7.894, 4.835, 17.418], [6.929, 1.834, 15.466], [6.738, 3.845, 17.599], [1.116, 8.15, 14.788], [9.216, 3.958, 17.459], [0.543, 2.208, 18.271], [5.801, 6.258, 14.75], [7.942, 0.75, 15.193], [0.847, 4.663, 18.525], [3.978, 10.213, 15.904], [7.922, 9.037, 13.383], [1.03, 1.226, 15.419], [2.142, 6.373, 16.549], [9.339, 1.262, 14.917], [7.578, 8.834, 18.828], [9.229, 8.657, 14.121], [8.346, 9.341, 11.921], [5.975, 2.003, 19.519], [0.302, 3.561, 17.599]]}, "structure_after_r2SCAN": {"cell_angstrom": [10.5, 10.5, 30.0], "elements": "Si O O O O O O Si O Si O O Si O Si Si O O O O O O O Si O Si Si Si O Si O O Si O Si O O O Si Si O O O O O O Si Si O O O O O O Si Si O O O O O Si Si O O O O Si O Si O Si Hf O O Hf O O Hf Hf Hf O O Hf O O Hf O O O O O O Hf Hf O O Hf O O O O O O O O Hf O O Hf O O Hf Hf O O Hf O O O O O O Hf O Hf O O O Hf O O O Hf Hf Hf Hf O O O O O Hf Hf P O O O O O O P O O O O O Dy P O P P Dy O O O O O O P", "tags": "11101010101011101001100101010110001111101001011000011100110100110100000121111222111222112121221211121112111222122122121122212111121221212121222211111111111111111111111111", "positions_angstrom": [[8.328, 3.178, 11.612], [2.789, 0.782, 13.644], [10.433, 6.245, 13.298], [4.388, 4.452, 6.21], [0.625, 8.575, 12.086], [7.135, 4.186, 6.143], [1.99, 3.09, 11.782], [8.097, 5.47, 6.518], [7.254, 2.13, 12.169], [2.338, 1.19, 5.954], [6.223, 1.325, 9.955], [5.652, 2.505, 7.587], [5.903, 7.409, 9.719], [6.888, 6.167, 10.141], [9.659, 5.613, 12.037], [0.326, 8.301, 8.579], [7.168, 7.913, 13.552], [5.387, 7.601, 8.188], [7.51, 8.94, 7.121], [5.202, 0.311, 12.221], [2.431, 6.875, 11.697], [2.685, 3.723, 7.922], [7.8, 0.941, 7.712], [0.596, 3.247, 10.95], [9.202, 10.196, 5.566], [5.857, 1.597, 11.522], [0.176, 9.542, 5.897], [0.349, 7.804, 13.481], [9.549, 5.746, 5.817], [3.464, 3.247, 11.079], [8.946, 6.847, 11.303], [5.148, 8.707, 5.926], [6.307, 1.23, 8.359], [0.181, 9.492, 7.511], [1.99, 8.364, 11.228], [8.502, 4.545, 12.517], [9.454, 8.446, 9.404], [4.724, 6.042, 12.976], [7.372, 4.946, 9.23], [5.132, 10.328, 6.182], [9.792, 2.468, 11.539], [1.743, 5.409, 5.982], [5.978, 4.854, 8.424], [3.694, 4.811, 10.775], [0.517, 6.892, 7.789], [3.41, 2.196, 9.8], [3.915, 6.201, 11.617], [0.481, 6.482, 6.215], [0.49, 7.967, 5.429], [2.345, 2.781, 5.497], [3.814, 0.568, 5.637], [6.96, 8.578, 10.101], [4.616, 7.297, 10.626], [0.139, 4.822, 11.007], [2.765, 4.144, 6.352], [6.256, 7.944, 6.857], [7.86, 3.702, 10.124], [3.094, 9.425, 11.756], [8.501, 5.274, 8.094], [4.791, 2.774, 11.837], [6.557, 0.323, 5.519], [7.849, 10.387, 6.45], [3.818, -0.209, 12.934], [1.565, 8.493, 9.649], [1.267, 0.123, 5.325], [0.877, 2.663, 9.464], [5.297, 0.058, 7.808], [2.272, 2.344, 8.667], [1.971, 1.234, 7.538], [5.749, 4.013, 7.033], [7.004, 6.656, 6.238], [8.459, 8.223, 10.617], [10.924, 1.652, 23.874], [2.771, 8.263, 18.318], [2.752, 3.421, 20.672], [8.669, 1.629, 19.925], [9.197, 1.016, 18.164], [4.526, 3.4, 24.3], [3.083, 6.899, 22.779], [5.674, 5.149, 23.867], [5.83, 2.738, 16.093], [10.592, 8.966, 19.364], [5.367, 9.264, 19.448], [10.922, 5.151, 23.882], [6.924, 5.15, 22.282], [6.966, -0.101, 24.248], [5.241, 2.04, 20.212], [10.569, 2.202, 20.117], [9.774, 6.902, 24.309], [5.217, 8.919, 16.567], [9.777, -0.092, 24.309], [3.733, 5.706, 18.467], [9.775, 3.4, 24.304], [5.673, 8.646, 23.872], [9.662, 7.027, 18.988], [1.673, 8.644, 22.297], [4.529, 9.409, 14.206], [7.007, 5.091, 20.159], [8.278, 5.366, 15.891], [1.717, 3.402, 24.247], [3.798, 1.676, 19.039], [3.157, 6.956, 20.675], [8.195, 3.52, 20.656], [4.201, 8.648, 22.485], [0.763, 6.539, 20.035], [0.641, 9.834, 16.539], [1.678, 8.072, 16.482], [9.453, 1.652, 22.485], [1.717, -0.099, 24.247], [8.339, 6.901, 22.775], [8.225, -0.212, 20.695], [4.526, 6.899, 24.299], [10.924, 8.65, 23.884], [2.3, 5.251, 19.96], [9.452, 8.653, 22.498], [4.198, 5.15, 22.484], [4.759, 7.804, 18.275], [1.68, 1.65, 22.291], [2.533, -0.14, 20.609], [6.072, 6.808, 19.455], [1.672, 5.154, 22.295], [4.204, 1.648, 22.49], [6.967, 3.406, 24.247], [1.92, 1.701, 19.913], [4.526, -0.103, 24.303], [1.845, 8.524, 20.157], [5.431, 3.975, 20.133], [8.247, 9.997, 16.101], [10.486, 7.347, 17.214], [8.34, -0.098, 22.781], [1.244, 3.347, 15.824], [9.451, 5.152, 22.494], [6.966, 6.896, 24.243], [7.072, 8.632, 20.158], [8.337, 3.402, 22.775], [9.524, 9.742, 17.642], [5.672, 1.649, 23.88], [8.492, 5.367, 18.449], [6.926, 1.656, 22.297], [5.178, 6.216, 16.575], [1.716, 6.902, 24.257], [6.927, 8.645, 22.29], [3.088, 3.399, 22.774], [3.089, -0.102, 22.776], [3.878, 5.401, 16.925], [7.76, 10.405, 13.806], [2.988, 9.887, 16.105], [4.955, 0.865, 15.8], [8.3, 6.882, 20.664], [4.103, 3.916, 16.709], [5.942, 3.9, 14.668], [8.401, 4.524, 17.109], [7.53, 1.807, 15.391], [7.168, 3.652, 17.385], [1.516, 7.986, 14.523], [9.687, 3.589, 17.208], [1.243, 1.98, 17.795], [6.226, 5.986, 14.478], [8.412, 0.632, 15.095], [1.296, 4.434, 18.258], [4.461, 9.922, 15.69], [8.187, 8.978, 13.331], [1.485, 1.07, 15.378], [2.722, 6.14, 16.26], [9.832, 1.026, 14.775], [8.186, 8.414, 18.496], [9.506, 8.604, 14.052], [8.528, 9.303, 11.858], [6.737, 1.586, 19.189], [0.811, 3.368, 17.263]]}, "notes_on_the_results": {"known_limit": "Where our DFT code holds a lanthanide's 4f shell in the core, it uses pslibrary's PAW files with an added f projector. That projector was set by agreement with VASP, so a repeat in VASP isn't wholly independent. "}, "run_times": ["melt and quench of 2 cells with the learned potential PET-MAD, 64 runs (170 atoms): 3,767 to 6,128 s each on 4 vCPUs (AMD EPYC).", "r²SCAN relaxation in our DFT code, 128 runs (170 atoms): 126 to 942 s each on 16 vCPUs (AMD EPYC, Intel Xeon).", "HSE06 single point in our DFT code, 4 runs (170 atoms): 458 to 932 s each on 16 vCPUs (AMD EPYC, Intel Xeon)."]}